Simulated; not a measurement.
{"formula": "C14H21BrO3", "space_group": "P2_1", "property": "electric field gradients and quadrupole couplings", "method": {"name": "r²SCAN+rVV10", "program": "dft", "known_error": "In our tests on 74 crystals, 83 quadrupole couplings of various elements lay typically 10% from the measured ones, and within 25% four times in five, though small ones can be far off."}, "notes": ["The gradients are for atoms at rest. Vzz is the tensor's principal value of largest size. A coupling is the size of eQVzz/h, for the isotope's tabulated quadrupole moment Q (Stone, IAEA, INDC(NDS)-0833, 2021). A site's number counts its element's sites in the structure's order.", "Our tests had no ²H. Where water or a CH₃, NH₃ or NH₄ group turns, a measured coupling is an average, and can be far smaller.", "The remaining notes are on the crystal's structure and ground state.", "In a crystal of molecules, the gap in r²SCAN+rVV10 was typically 35 to 45% narrower than by G₀W₀ in our tests."], "caution": "Some of these results are doubtful; see the notes after them.", "structure": {"cell": {"a": 8.458, "b": 6.486, "c": 11.631, "beta": 105.72}, "sites": [["C", "2a", 0.0061, 0, 0.1957], ["C", "2a", -0.0015, 0.6777, 0.8906], ["C", "2a", 0.0471, 0.4231, 0.284], ["C", "2a", 0.0674, 0.2385, 0.3688], ["C", "2a", 0.0544, 0.8784, 0.8446], ["C", "2a", 0.0919, 0.6808, 0.601], ["C", "2a", 0.1293, 0.0507, 0.3145], ["C", "2a", 0.162, 0.4533, 0.7842], ["C", "2a", 0.2305, 0.6049, 0.7073], ["C", "2a", 0.2426, 0.8864, 0.8697], ["C", "2a", 0.3339, 0.7833, 0.7841], ["C", "2a", 0.3825, 0.9647, 0.7144], ["C", "2a", 0.4844, 0.6001, 0.2059], ["C", "2a", 0.4959, 0.6914, 0.8613], ["H", "2a", 0.0048, 0.0539, 0.6788], ["H", "2a", 0.0272, 1.0027, 0.8999], ["H", "2a", 0.0449, 0.8599, 0.1579], ["H", "2a", 0.0664, 0.5527, 0.5374], ["H", "2a", 0.082, 0.6415, 0.978], ["H", "2a", 0.1243, 0.1993, 0.097], ["H", "2a", 0.135, 0.8083, 0.5558], ["H", "2a", 0.1444, 0.9194, 0.3757], ["H", "2a", 0.1579, 0.2801, 0.4526], ["H", "2a", 0.1696, 0.471, 0.2802], ["H", "2a", 0.1505, 0.3082, 0.7349], ["H", "2a", 0.25, 0.0835, 0.3011], ["H", "2a", 0.252, 0.4268, 0.87], ["H", "2a", 0.2772, 0.0485, 0.8801], ["H", "2a", 0.2779, 0.06, 0.6698], ["H", "2a", 0.2937, 0.8197, 0.9587], ["H", "2a", 0.3819, 0.5576, 0.6079], ["H", "2a", 0.4313, 0.1214, 0.1928], ["H", "2a", 0.4343, 0.7071, 0.2593], ["H", "2a", 0.465, 0.1911, 0.8551], ["H", "2a", 0.4732, 0.5771, 0.9239], ["O", "2a", 0.3385, 0.4747, 0.6617], ["O", "2a", 0.3479, 0.4838, 0.1408], ["O", "2a", 0.4077, 0.3443, 0.0635], ["Br", "2a", 0.4727, 0.8801, 0.5784]], "relaxed_in": "r²SCAN+rVV10", "starting_structure": "a measured one from the Crystallography Open Database"}, "values": {"sites": {"C1": {"Vzz_1e21_V_per_m2": 0.48, "asymmetry": 0.14}, "C2": {"Vzz_1e21_V_per_m2": -0.44, "asymmetry": 0.44}, "C3": {"Vzz_1e21_V_per_m2": -0.58, "asymmetry": 0.28}, "C4": {"Vzz_1e21_V_per_m2": -0.42, "asymmetry": 0.8}, "C5": {"Vzz_1e21_V_per_m2": 0.7, "asymmetry": 0.93}, "C6": {"Vzz_1e21_V_per_m2": 0.57, "asymmetry": 0.58}, "C7": {"Vzz_1e21_V_per_m2": -0.3, "asymmetry": 0.66}, "C8": {"Vzz_1e21_V_per_m2": 0.77, "asymmetry": 0.58}, "C9": {"Vzz_1e21_V_per_m2": 3.38, "asymmetry": 0.36}, "C10": {"Vzz_1e21_V_per_m2": 1.16, "asymmetry": 0.48}, "C11": {"Vzz_1e21_V_per_m2": 0.8, "asymmetry": 0.27}, "C12": {"Vzz_1e21_V_per_m2": 4.88, "asymmetry": 0.13}, "C13": {"Vzz_1e21_V_per_m2": 3.55, "asymmetry": 0.45}, "C14": {"Vzz_1e21_V_per_m2": 4.04, "asymmetry": 0.3}, "H1": {"Vzz_1e21_V_per_m2": 2.76, "asymmetry": 0.02, "isotope": "2H", "quadrupole_coupling_size_MHz": 0.191, "highest_NQR_line_MHz": 0.144}, "H2": {"Vzz_1e21_V_per_m2": 2.71, "asymmetry": 0.01, "isotope": "2H", "quadrupole_coupling_size_MHz": 0.187, "highest_NQR_line_MHz": 0.141}, "H3": {"Vzz_1e21_V_per_m2": 2.69, "asymmetry": 0.01, "isotope": "2H", "quadrupole_coupling_size_MHz": 0.186, "highest_NQR_line_MHz": 0.14}, "H4": {"Vzz_1e21_V_per_m2": 2.73, "asymmetry": 0.02, "isotope": "2H", "quadrupole_coupling_size_MHz": 0.189, "highest_NQR_line_MHz": 0.142}, "H5": {"Vzz_1e21_V_per_m2": 2.69, "asymmetry": 0.02, "isotope": "2H", "quadrupole_coupling_size_MHz": 0.186, "highest_NQR_line_MHz": 0.14}, "H6": {"Vzz_1e21_V_per_m2": 2.7, "asymmetry": 0.02, "isotope": "2H", "quadrupole_coupling_size_MHz": 0.187, "highest_NQR_line_MHz": 0.141}, "H7": {"Vzz_1e21_V_per_m2": 2.74, "asymmetry": 0.03, "isotope": "2H", "quadrupole_coupling_size_MHz": 0.189, "highest_NQR_line_MHz": 0.143}, "H8": {"Vzz_1e21_V_per_m2": 2.74, "asymmetry": 0.01, "isotope": "2H", "quadrupole_coupling_size_MHz": 0.189, "highest_NQR_line_MHz": 0.143}, "H9": {"Vzz_1e21_V_per_m2": 2.64, "asymmetry": 0.01, "isotope": "2H", "quadrupole_coupling_size_MHz": 0.182, "highest_NQR_line_MHz": 0.137}, "H10": {"Vzz_1e21_V_per_m2": 2.72, "asymmetry": 0.02, "isotope": "2H", "quadrupole_coupling_size_MHz": 0.188, "highest_NQR_line_MHz": 0.142}, "H11": {"Vzz_1e21_V_per_m2": 2.78, "asymmetry": 0.02, "isotope": "2H", "quadrupole_coupling_size_MHz": 0.192, "highest_NQR_line_MHz": 0.145}, "H12": {"Vzz_1e21_V_per_m2": 2.75, "asymmetry": 0.01, "isotope": "2H", "quadrupole_coupling_size_MHz": 0.19, "highest_NQR_line_MHz": 0.143}, "H13": {"Vzz_1e21_V_per_m2": 2.71, "asymmetry": 0.03, "isotope": "2H", "quadrupole_coupling_size_MHz": 0.187, "highest_NQR_line_MHz": 0.142}, "H14": {"Vzz_1e21_V_per_m2": 2.77, "asymmetry": 0.06, "isotope": "2H", "quadrupole_coupling_size_MHz": 0.192, "highest_NQR_line_MHz": 0.147}, "H15": {"Vzz_1e21_V_per_m2": 2.73, "asymmetry": 0.05, "isotope": "2H", "quadrupole_coupling_size_MHz": 0.189, "highest_NQR_line_MHz": 0.144}, "H16": {"Vzz_1e21_V_per_m2": 2.69, "asymmetry": 0.06, "isotope": "2H", "quadrupole_coupling_size_MHz": 0.186, "highest_NQR_line_MHz": 0.142}, "H17": {"Vzz_1e21_V_per_m2": 3.98, "asymmetry": 0.15, "isotope": "2H", "quadrupole_coupling_size_MHz": 0.275, "highest_NQR_line_MHz": 0.216}, "H18": {"Vzz_1e21_V_per_m2": 2.7, "asymmetry": 0.04, "isotope": "2H", "quadrupole_coupling_size_MHz": 0.187, "highest_NQR_line_MHz": 0.142}, "H19": {"Vzz_1e21_V_per_m2": 2.7, "asymmetry": 0.05, "isotope": "2H", "quadrupole_coupling_size_MHz": 0.187, "highest_NQR_line_MHz": 0.142}, "H20": {"Vzz_1e21_V_per_m2": 2.65, "asymmetry": 0.05, "isotope": "2H", "quadrupole_coupling_size_MHz": 0.183, "highest_NQR_line_MHz": 0.14}, "H21": {"Vzz_1e21_V_per_m2": 2.61, "asymmetry": 0.07, "isotope": "2H", "quadrupole_coupling_size_MHz": 0.181, "highest_NQR_line_MHz": 0.139}, "O1": {"Vzz_1e21_V_per_m2": -17.4, "asymmetry": 0.84, "isotope": "17O", "quadrupole_coupling_size_MHz": 10.8, "highest_NQR_line_MHz": 2.92}, "O2": {"Vzz_1e21_V_per_m2": -27.2, "asymmetry": 0.96, "isotope": "17O", "quadrupole_coupling_size_MHz": 16.9, "highest_NQR_line_MHz": 4.49}, "O3": {"Vzz_1e21_V_per_m2": -27.2, "asymmetry": 0.98, "isotope": "17O", "quadrupole_coupling_size_MHz": 16.8, "highest_NQR_line_MHz": 4.46}, "Br": {"Vzz_1e21_V_per_m2": 68.2, "asymmetry": 0.09, "Vzz_axis": "towards a neighbouring C", "isotope": "79Br", "quadrupole_coupling_size_MHz": 509, "highest_NQR_line_MHz": 255}}}, "ground_state": {"method": "r²SCAN+rVV10", "program": "dft", "energy_above_hull_meV_per_atom": 213, "magnetic_order": "none"}, "notes_on_the_results": {"notes": ["Among the atoms of Br, Vzz lies along 2 different directions.", "By Löwdin's projections, Br's p orbital along the axis of Vzz holds 1.28 electrons, and the two across it 1.94 each on average. These counts move charge from anions to cations, so they compare only between sites with like neighbours, and to about 0.03 electron. In our tests such counts followed large changes of a gradient, but not always those of about 10%.", "Where the asymmetry is near 1, Vzz's sign and axis say little."]}, "run_times": {"this_property": ["r²SCAN+rVV10 single point with electric field gradients (78 atoms, 72 k-points): 18 s on 16 vCPUs (AMD EPYC).", "r²SCAN+rVV10 single point (78 atoms, 72 k-points): 28 s on 16 vCPUs (AMD EPYC).", "Together these used 12 vCPU-minutes."]}}